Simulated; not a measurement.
{"formula": "Mn21Ru2C6", "space_group": "Fm-3m", "property": "relaxed structure and formation energy", "method": {"name": "r²SCAN", "program": "dft", "known_error": "On magnetic metals in our tests, it missed measured formation enthalpies by 0.08 eV per atom and volumes by 2% on average. Its competing phases and elements may have used any of our builds. Put on one zero, their energies agreed within 0.13 meV per atom in nine of ten, but about one magnetic run in fifty ended in another state."}, "notes": ["A learned potential took the relaxation's first steps, and DFT finished it. No distortion of lower symmetry was looked for, except any that an order of spins or orbitals brings, so the crystal may be unstable against one.", "The hull is built from a list of measured and predicted phases of these elements, in the same method. Most of those were relaxed by a learned potential and then loosely by DFT, which in a few left the potential's cell as it was.", "In our tests the cohesive energies of 22 transition metals missed by 0.4 eV per atom on average, and a compound carries its elements' errors in proportion.", "The states at the Fermi level are averaged over about 0.1 eV.", "A label such as Mn1 counts that element's sites, in the structure's order.", "Our list of phases has no other structure of this formula, so none was compared.", "A non-collinear magnetic order, of which none was calculated, may be lower.", "r²SCAN can give a metal moments that are too large, or that the real one lacks, and can choose the wrong order.", "r²SCAN's large moments on Mn made several metals' volumes over 5% too large in our tests."], "caution": "Some of these results are doubtful; see the notes after them.", "structure": {"cell": {"a": 10.891}, "sites": [["Mn", "4a", 0, 0, 0], ["Mn", "32f", 0.3831, 0.3831, 0.3831], ["Mn", "48h", 0, 0.1685, 0.1685], ["Ru", "8c", 0.25, 0.25, 0.25], ["C", "24e", 0.2775, 0, 0]], "relaxed_in": "r²SCAN", "before_relaxation": {"source": "a calculated one from the Alexandria database", "space_group": "Fm-3m", "cell": {"a": 10.437}, "sites": [["Mn", "4a", 0, 0, 0], ["Mn", "32f", 0.3836, 0.3836, 0.3836], ["Mn", "48h", 0, 0.1664, 0.1664], ["Ru", "8c", 0.25, 0.25, 0.25], ["C", "24e", 0.2758, 0, 0]]}}, "values": {"formation_energy_eV_per_atom": 0.012, "energy_above_hull_meV_per_atom": 109, "cohesive_energy_eV_per_atom": 4.34, "band_gap_eV": 0.0, "states_at_fermi_level_per_eV_per_atom": 0.56, "unenhanced_sommerfeld_coefficient_mJ_per_K2_per_mol_of_atoms": 1.31, "density_g_per_cm3": 7.34, "volume_Å3_per_atom": 11.14, "magnetic_order": "antiferromagnetic", "kind_of_order_is_decided_in_this_method": true, "net_moment_μB_per_formula_unit": 0.0, "dimensions_of_bonding": 3, "is_polar": false, "nearest_neighbours_Å": {"Mn–C": 2.14, "Mn–Mn": 2.51, "Mn–Ru": 2.51}, "neighbours": {"Mn1": "12 Mn at 2.60 Å [cuboctahedron]", "Mn2": "3 C at 2.14 Å, 1 Ru at 2.51 Å and 9 Mn (3 at 2.55 and 6 at 2.72 Å)", "Mn3": "2 C at 2.19 Å (156° apart), 10 Mn (1 at 2.51, 5 at 2.60 and 4 at 2.72 Å) and 2 Ru at 3.00 Å", "Ru": "16 Mn (4 at 2.51 and 12 at 3.00 Å)", "C": "8 Mn (4 at 2.14 and 4 at 2.19 Å) [CMn₈ square antiprism]"}, "lowest_mixture_of_other_formulas": [{"formula": "Mn2C", "space_group": "Pnnm", "share_of_atoms": 0.466, "formation_energy_eV_per_atom": -0.077, "structure_is_by_analogy": true}, {"formula": "Mn3Ru", "space_group": "P4/mmm", "share_of_atoms": 0.276, "formation_energy_eV_per_atom": -0.151, "structure_is_from": "our own calculations"}, {"formula": "Mn4C", "space_group": "Pm-3m", "share_of_atoms": 0.259, "formation_energy_eV_per_atom": -0.076, "structure_is_from": "our own calculations"}], "energy_above_that_mixture_meV_per_atom": 109}, "notes_on_the_results": {"notes": ["Through its 3 C, Mn2 shares edges with 3 Mn, and corners with 15 Mn (Mn–C–Mn 78 to 142°). Through its 2 C, Mn3 shares corners with 14 Mn (Mn–C–Mn 73 to 142°). That count leaves out Ru.", "The formation energy is relative to antiferromagnetic δ-Mn (lower in r²SCAN than its usual form), hcp Ru and graphite.", "In its magnetic order, a distortion strains the crystal by up to 0.5% and shifts atoms by up to 0.07 Å, which is averaged out in the structure that is given."]}, "run_times": {"relaxation_and_ground_state": ["The learned potential PET-OMat, first guess at the structure, which DFT may not use (29 atoms): 10 s on 4 vCPUs (Intel Xeon).", "r²SCAN single point (29 atoms, 3×3×3 k-mesh, spin-polarised): 6.6 min on 4 vCPUs (Intel Xeon).", "r²SCAN single point (29 atoms, 6×6×6 k-mesh, spin-polarised, light settings): 57 s on 16 vCPUs (Intel Xeon).", "r²SCAN single point (29 atoms, 6×6×6 k-mesh, spin-polarised, light settings): 7.3 min on 32 vCPUs (Intel Xeon).", "r²SCAN relaxation, 12 runs (spin-polarised): from 35 s (29 atoms, 5×5×5 k-mesh, 6 steps) to 11 min (29 atoms, 5×5×5 k-mesh, 9 steps) on 16 vCPUs, summing to 61 min.", "r²SCAN single point, 2 runs (29 atoms): 16 s (6×6×6 k-mesh, light settings) and 63 s (3×3×3 k-mesh, spin-polarised) on 4 vCPUs (Intel Xeon).", "r²SCAN single point, 105 runs (spin-polarised): from 11 s (29 atoms, 5×5×5 k-mesh, light settings) to 15 min (29 atoms, 6×6×6 k-mesh, light settings) on 16 vCPUs, summing to 5.2 h.", "r²SCAN single point, with its SCF unconverged (29 atoms, 6×6×6 k-mesh, spin-polarised, light settings): 13 min on 16 vCPUs (Intel Xeon).", "r²SCAN single point with band energies (58 atoms, 216 k-points, bands at 61 k-points, spin-polarised): 8.0 min on 16 vCPUs (Intel Xeon).", "Together these used 110 vCPU-hours."]}}